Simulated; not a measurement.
{"formula": "PdAu6Sn", "space_group": "P-6m2", "property": "Bader charges", "method": {"name": "r²SCAN, with Bader's analysis of the density", "program": "our DFT code", "known_error": "In our tests on over 100 crystals, our DFT code's and VASP's mean charges of an element differed by 0.01 e in the median, and by about 0.3 e at most, in perchlorates, where our DFT code's match a calculation with all the electrons."}, "notes": ["A Bader charge is not an oxidation state: in a salt it's usually smaller, and in an alloy it also counts how the atoms share the space.", "Our own script averages the atoms' charges, and gives any maximum of the density on a bond between two like atoms of a non-metal or metalloid to those atoms.", "Electrons between the atoms, as in an electride, count as an atom's unless the density has a maximum there.", "The values leave out spin–orbit coupling."], "structure": {"cell": {"a": 5.847, "c": 4.803}, "sites": [["Pd", "1a", 0, 0, 0], ["Au", "3j", 0.5021, 0.4979, 0], ["Au", "3k", 0.8357, 0.1643, 0.5], ["Sn", "1d", "1/3", "2/3", 0.5]], "relaxed_in": "r²SCAN", "starting_structure": "a calculated one from the Alexandria database"}, "values": {"mean_charges_e": {"Pd": 0.06, "Au": -0.16, "Sn": 0.92}, "mean_basin_volumes_Å3": {"Pd": 16.0, "Au": 18.4, "Sn": 16.1}}, "ground_state": {"method": "r²SCAN", "program": "our DFT code", "energy_above_hull_meV_per_atom": 74, "magnetic_order": "none"}, "notes_on_the_results": {"notes": ["The remaining notes are on the crystal's structure and ground state.", "Another structure of this formula, one from Alexandria in space group Amm2, lies 21 meV per atom below the crystal."]}, "run_times": {"this_property": ["Our DFT code, r²SCAN single point with Bader charges (8 atoms, 810 k-points): 26 s on 4 vCPUs (AMD EPYC)."]}}